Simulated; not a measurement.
{"formula": "MoPt2Ge2Si", "space_group": "Pmc2_1", "property": "band gap", "method": {"name": "HSE06, without phonons or spin–orbit coupling", "program": "dft", "known_error": "In our tests HSE06 closed several narrow gaps, of up to 0.3 eV, and an optical one of 0.75 eV. A zero can also be false where the real crystal has a lower symmetry."}, "structure": {"cell": {"a": 3.576, "b": 9.325, "c": 5.595}, "sites": [["Mo", "2a", 0, 0.105, 0], ["Pt", "2a", 0, 0.2189, 0.4962], ["Pt", "2b", 0.5, 0.4722, 0.506], ["Ge", "2b", 0.5, 0.0653, 0.3242], ["Ge", "2b", 0.5, 0.2766, 0.8177], ["Si", "2a", 0, 0.3775, 0.1638]], "relaxed_in": "r²SCAN", "starting_structure": "a calculated one from the Open Quantum Materials Database"}, "values": {"band_gap_eV": 0.0, "band_gap_with_spin_orbit_eV": null}, "ground_state": {"method": "r²SCAN", "program": "dft", "energy_above_hull_meV_per_atom": 12, "band_gap_eV": 0.0, "band_gap_with_spin_orbit_eV": 0.0, "magnetic_order": "none"}, "notes_on_the_results": {"notes": ["HSE06 with spin–orbit coupling wasn't run, since so plain a metal would have no gap with it either."]}, "run_times": {"this_property": ["HSE06 single point with band energies (12 atoms, 96 k-points, bands at 9 k-points): 2.8 min on 16 vCPUs (Intel Xeon)."]}}